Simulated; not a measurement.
{"formula": "Fe2CoSi", "space_group": "P4mm", "property": "altermagnetism and spin splitting", "method": {"name": "r²SCAN", "program": "dft", "known_error": "Its classing of a given order agreed with a second analysis for all 137 antiferromagnets in our tests, so it is as sure as the calculated order and structure."}, "notes": ["The remaining notes are on the crystal's structure and ground state.", "r²SCAN puts the magnetic metals Cr, Fe and Co too low in energy beside many of their compounds, so one that has been made can seem unstable, most of all where that element is among its competing phases.", "r²SCAN can give a metal moments that are too large, or that the real one lacks, and can choose the wrong order."], "caution": "The crystal's structure or ground state is in some doubt; see the notes after the results.", "values": {"is_altermagnet": false, "largest_spin_moment_within_a_sphere_μB": 3.0}, "structure": {"cell": {"a": 2.836, "c": 5.447}, "sites": [["Fe", "1a", 0, 0, 0], ["Fe", "1b", 0.5, 0.5, 0.2536], ["Co", "1a", 0, 0, 0.5169], ["Si", "1b", 0.5, 0.5, 0.7608]], "relaxed_in": "r²SCAN", "starting_structure": "a calculated one from the Alexandria database"}, "ground_state": {"method": "r²SCAN", "program": "dft", "energy_above_hull_meV_per_atom": 102, "magnetic_order": "antiferromagnetic"}, "notes_on_the_results": {"notes": ["In the calculated order, spins are parallel out to 2.47 Å, and opposed in all of the Co–Fe1 pairs at 2.63 Å and in none at 2.82 Å. An element's sites are numbered as they come in the structure. The real crystal's pattern can be another.", "It isn't an altermagnet, since a translation takes one spin's atoms to the other's, which makes the two spins' bands the same at every k-point. None of the orders that were searched is one.", "The remaining notes are on the crystal's structure and ground state.", "Another structure of this formula, one from the Materials Project in space group F-43m, lies 89 meV per atom below the crystal."]}}